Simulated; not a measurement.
{"material": "Cu₃Au(111) on IrO₂(110) (rutile structure)", "family": "metal films on metallic oxides", "design": {"metal": "Cu3Au(111)", "substrate": "IrO2(110)"}, "interface": "Cu₃Au(111) on IrO₂(110) (rutile structure)", "metal_structure": "L1₂", "model": "A clean film on a clean face, at 0 K. It is strained to a common cell with at least six of its atoms to a layer, and never to a smaller one or a multiple of that, even where the two lattices match, so it usually meets the face at many different sites. The work of adhesion is the work to part them, or twice the metal's surface energy if that is less. The contact angle follows from it by the Young–Dupré equation.", "method": "r²SCAN+rVV10 with PAW at 450 eV, in the DFT code. The learned potential PET-MAD searched for the face's reconstruction and the film's placing, and DFT relaxed the lowest that it found, with the ceramic's lower half held and the film's outer layers rigid. There is no dipole correction. Each material's crystal and surface energy, and an insulator's band edges, were calculated once beforehand, and aren't among this design's timed runs.", "check_against_measurements": {"summary": "No measurement of wetting was found for these crystals, so the values are unchecked. On insulating oxides and halides, the same method's changes were 0.73 J/m² off, against 0.84 for predicting none.", "properties": {}}, "known_limit": "There is no Hubbard U, and no spin unless the metal is a magnet, so the oxide's metal ions at the cut face may be poorly described.", "warnings": ["The film is perfectly ordered, and none of its elements is let gather at a face. Its contact angle is only formal."], "work_of_adhesion_J_per_m2": 2.08, "work_to_part_J_per_m2": 2.08, "work_to_part_before_sides_relax_J_per_m2": 2.58, "work_to_part_by_PET_MAD_J_per_m2": 1.5, "contact_angle_degrees": 74, "metal_surface_energy_J_per_m2": 1.63, "ceramic_surface_energy_mean_of_both_faces_J_per_m2": 2.08, "first_layer_above_highest_ceramic_atom_angstrom": 1.5, "first_layer_to_nearest_ceramic_atom": {"Au–O": {"least_angstrom": 2.24, "mean_angstrom": 2.5}, "Au–Ir": {"least_angstrom": 2.83, "mean_angstrom": 3.02}, "Cu–O": {"least_angstrom": 1.95, "mean_angstrom": 2.29}, "Cu–Ir": {"least_angstrom": 2.69, "mean_angstrom": 2.94}}, "in_the_top_angstrom_of_a_cell_of_the_bare_face": "1 O", "area_angstrom2": 119.9, "film_principal_strains": [0.0208, -0.0177], "angle_as_laid_between_film_shortest_in_plane_bond_and_face_shortest_repeat_degrees": 14.1, "k_mesh": [3, 2, 1], "crystals": ["IrO₂ is indexed in P42/mnm, with a = 4.473 Å, c = 3.159 Å, as DFT relaxed it. It started from the Crystallography Open Database's entry 2101854, which PET-MAD relaxed first.", "Cu₃Au is indexed in Pm-3m, with a = 3.716 Å, as DFT relaxed it. It started from the Crystallography Open Database's entry 9013496, which PET-MAD relaxed first."], "structure_relaxed_by_PET_MAD": {"cell_angstrom": [[-6.326, 6.318, 0.0], [-6.326, -12.636, 0.0], [0.0, 0.0, 27.785]], "elements": ["O", "O", "O", "O", "O", "O", "O", "O", "O", "O", "O", "O", "O", "O", "O", "O", "O", "O", "Ir", "Ir", "Ir", "Ir", "Ir", "Ir", "Ir", "Ir", "Ir", "Ir", "Ir", "Ir", "O", "O", "O", "O", "O", "O", "O", "O", "O", "O", "O", "O", "O", "O", "O", "O", "O", "O", "O", "O", "O", "O", "O", "O", "Ir", "Ir", "Ir", "Ir", "Ir", "Ir", "Ir", "Ir", "Ir", "Ir", "Ir", "Ir", "O", "O", "O", "O", "O", "O", "O", "O", "O", "O", "O", "O", "O", "O", "O", "O", "O", "O", "O", "O", "O", "O", "O", "O", "Ir", "Ir", "Ir", "Ir", "Ir", "Ir", "Ir", "Ir", "Ir", "Ir", "Ir", "Ir", "O", "O", "O", "O", "O", "O", "Cu", "Cu", "Cu", "Cu", "Cu", "Cu", "Cu", "Cu", "Cu", "Cu", "Cu", "Cu", "Cu", "Cu", "Cu", "Au", "Au", "Au", "Au", "Au", "Cu", "Cu", "Cu", "Cu", "Cu", "Cu", "Cu", "Cu", "Cu", "Cu", "Cu", "Cu", "Cu", "Cu", "Cu", "Au", "Au", "Au", "Au", "Au", "Cu", "Cu", "Cu", "Cu", "Cu", "Cu", "Cu", "Cu", "Cu", "Cu", "Cu", "Cu", "Cu", "Cu", "Cu", "Au", "Au", "Au", "Au", "Au", "Cu", "Cu", "Cu", "Cu", "Cu", "Cu", "Cu", "Cu", "Cu", "Cu", "Cu", "Cu", "Cu", "Cu", "Cu", "Au", "Au", "Au", "Au", "Au"], "positions_angstrom": [[-9.486, -9.477, 5.5], [-9.486, -6.317, 5.5], [-9.486, -3.158, 5.5], [-3.16, 0.001, 5.5], [-9.486, 0.001, 5.5], [-3.16, -3.158, 5.5], [-5.11, 4.739, 6.649], [-11.436, -4.738, 6.649], [-5.11, -7.897, 6.649], [-5.11, 1.58, 6.649], [-5.11, -4.738, 6.649], [-5.11, -1.579, 6.649], [-7.527, -7.897, 6.635], [-7.527, -4.738, 6.635], [-7.527, -1.579, 6.635], [-7.527, -11.056, 6.635], [-7.527, 1.58, 6.635], [-1.201, -1.579, 6.635], [-6.318, -9.477, 6.73], [-6.318, -6.318, 6.73], [-6.318, -3.158, 6.73], [-12.644, -6.318, 6.73], [-6.318, 0.001, 6.73], [-6.318, 3.16, 6.73], [-9.482, -7.897, 6.664], [-9.482, -4.738, 6.664], [-9.482, -1.579, 6.664], [-3.156, 1.58, 6.664], [-3.156, -4.738, 6.664], [-3.156, -1.579, 6.664], [-9.482, -9.477, 7.898], [-9.482, -6.318, 7.898], [-9.482, -3.159, 7.898], [-3.156, 0.0, 7.898], [-9.482, 0.0, 7.898], [-3.156, -3.159, 7.898], [-6.364, -9.478, 8.64], [-6.364, -6.318, 8.64], [-6.364, -3.159, 8.64], [-0.038, -0.0, 8.64], [-6.364, -0.0, 8.64], [-6.364, 3.159, 8.64], [-8.279, -7.898, 9.856], [-8.279, -4.739, 9.856], [-8.279, -1.58, 9.856], [-1.953, 1.58, 9.856], [-8.279, 1.58, 9.856], [-1.953, -1.58, 9.856], [-10.699, -7.898, 9.856], [-10.699, -4.739, 9.856], [-4.373, -7.898, 9.856], [-4.373, 1.58, 9.856], [-4.373, -4.739, 9.856], [-4.373, -1.58, 9.856], [-3.163, 3.159, 9.856], [-9.489, -6.318, 9.856], [-9.489, -3.159, 9.856], [-3.163, 0.0, 9.856], [-3.163, -6.318, 9.856], [-3.163, -3.159, 9.856], [-6.326, -7.898, 9.856], [-6.326, -4.739, 9.856], [-6.326, -1.58, 9.856], [-6.326, -11.057, 9.856], [-6.326, 1.58, 9.856], [-6.326, 4.739, 9.856], [-6.326, -9.467, 11.096], [-6.311, -6.317, 11.105], [-6.321, -3.159, 11.099], [-12.644, -6.327, 11.091], [-6.325, 0.001, 11.095], [-6.33, 3.161, 11.105], [-3.158, 3.17, 11.799], [-9.489, -6.327, 11.799], [-9.474, -3.156, 11.794], [-3.174, -0.001, 11.793], [-3.184, -6.319, 11.794], [-3.137, -3.161, 11.793], [-5.112, 4.741, 13.142], [-11.438, -4.736, 13.054], [-5.125, -7.907, 13.115], [-5.101, 1.578, 13.091], [-5.125, -4.719, 13.138], [-5.1, -1.593, 13.096], [-7.541, -7.9, 13.151], [-7.554, -4.734, 13.112], [-7.552, -1.569, 13.115], [-7.539, -11.062, 13.058], [-7.533, 1.557, 13.139], [-1.202, -1.566, 13.13], [-6.325, -9.489, 13.158], [-6.338, -6.314, 13.155], [-6.342, -3.152, 13.177], [0.004, 0.014, 13.148], [-6.306, -0.009, 13.17], [-6.321, 3.156, 13.153], [-9.49, -7.897, 13.032], [-9.5, -4.735, 12.996], [-9.508, -1.581, 13.007], [-3.153, 1.582, 12.992], [-3.167, -4.74, 13.009], [-3.145, -1.579, 13.0], [-3.134, 3.132, 14.274], [-9.522, -6.288, 14.264], [-9.515, -3.174, 14.29], [-3.17, 0.015, 14.284], [-3.371, -6.309, 14.245], [-2.988, -3.17, 14.237], [-7.728, 3.42, 15.629], [-8.946, -10.391, 15.968], [-5.045, -6.627, 15.6], [-6.392, -1.634, 15.489], [-10.235, -5.605, 15.959], [-3.091, -4.729, 16.028], [-4.618, 0.244, 15.669], [-6.91, -8.594, 15.722], [-8.15, -3.472, 15.779], [-12.202, -7.274, 15.686], [-6.979, 0.855, 15.659], [-2.018, -0.266, 15.872], [-10.874, -2.919, 15.748], [-5.801, -4.057, 15.718], [-9.626, -7.939, 15.995], [-3.968, -2.253, 16.099], [-5.288, 2.841, 15.781], [-7.491, -6.081, 15.791], [-8.806, -0.964, 16.094], [-6.401, -11.105, 15.673], [-3.431, -0.741, 18.033], [-11.046, -8.399, 17.987], [-7.231, -4.6, 17.946], [-8.476, 0.493, 18.091], [-5.949, -9.662, 17.89], [-5.387, -2.71, 18.063], [-6.624, 2.349, 17.929], [-9.064, -6.473, 18.002], [-4.116, -7.786, 17.981], [-7.841, -11.519, 17.962], [-2.786, -3.315, 18.073], [-4.097, 1.746, 17.947], [-6.564, -7.133, 17.946], [-7.858, -2.098, 18.06], [-11.684, -5.855, 17.958], [-5.962, -0.173, 17.906], [-0.911, -1.436, 17.926], [-9.753, -3.978, 17.935], [-4.72, -5.24, 17.949], [-8.452, -8.987, 18.028], [-4.249, -3.772, 20.14], [-5.515, 1.283, 20.14], [-8.045, -7.563, 20.14], [-9.31, -2.508, 20.14], [-6.78, -12.617, 20.14], [-2.352, -1.876, 20.14], [-9.943, -9.458, 20.14], [-6.147, -5.667, 20.14], [-7.412, -0.612, 20.14], [-11.208, -4.404, 20.14], [-4.882, -1.244, 20.14], [-6.147, 3.81, 20.14], [-8.678, -5.035, 20.14], [-3.617, -6.299, 20.14], [-7.412, -10.09, 20.14], [-8.045, 1.915, 20.14], [-2.984, 0.651, 20.14], [-5.515, -8.194, 20.14], [-6.78, -3.14, 20.14], [-10.575, -6.931, 20.14], [-7.623, 3.389, 22.285], [-8.888, -10.511, 22.285], [-5.093, -6.72, 22.285], [-6.358, -1.666, 22.285], [-10.154, -5.456, 22.285], [-3.195, -4.825, 22.285], [-4.46, 0.23, 22.285], [-6.991, -8.616, 22.285], [-8.256, -3.561, 22.285], [-12.052, -7.352, 22.285], [-6.991, 0.862, 22.285], [-1.93, -0.402, 22.285], [-10.786, -2.929, 22.285], [-5.726, -4.193, 22.285], [-9.521, -7.984, 22.285], [-3.828, -2.297, 22.285], [-5.093, 2.757, 22.285], [-7.623, -6.088, 22.285], [-8.888, -1.034, 22.285], [-6.358, -11.143, 22.285]]}, "structure_relaxed_by_DFT": {"cell_angstrom": [[-6.326, 6.318, 0.0], [-6.326, -12.636, 0.0], [0.0, 0.0, 27.785]], "elements": ["O", "O", "O", "O", "O", "O", "O", "O", "O", "O", "O", "O", "O", "O", "O", "O", "O", "O", "Ir", "Ir", "Ir", "Ir", "Ir", "Ir", "Ir", "Ir", "Ir", "Ir", "Ir", "Ir", "O", "O", "O", "O", "O", "O", "O", "O", "O", "O", "O", "O", "O", "O", "O", "O", "O", "O", "O", "O", "O", "O", "O", "O", "Ir", "Ir", "Ir", "Ir", "Ir", "Ir", "Ir", "Ir", "Ir", "Ir", "Ir", "Ir", "O", "O", "O", "O", "O", "O", "O", "O", "O", "O", "O", "O", "O", "O", "O", "O", "O", "O", "O", "O", "O", "O", "O", "O", "Ir", "Ir", "Ir", "Ir", "Ir", "Ir", "Ir", "Ir", "Ir", "Ir", "Ir", "Ir", "O", "O", "O", "O", "O", "O", "Cu", "Cu", "Cu", "Cu", "Cu", "Cu", "Cu", "Cu", "Cu", "Cu", "Cu", "Cu", "Cu", "Cu", "Cu", "Au", "Au", "Au", "Au", "Au", "Cu", "Cu", "Cu", "Cu", "Cu", "Cu", "Cu", "Cu", "Cu", "Cu", "Cu", "Cu", "Cu", "Cu", "Cu", "Au", "Au", "Au", "Au", "Au", "Cu", "Cu", "Cu", "Cu", "Cu", "Cu", "Cu", "Cu", "Cu", "Cu", "Cu", "Cu", "Cu", "Cu", "Cu", "Au", "Au", "Au", "Au", "Au", "Cu", "Cu", "Cu", "Cu", "Cu", "Cu", "Cu", "Cu", "Cu", "Cu", "Cu", "Cu", "Cu", "Cu", "Cu", "Au", "Au", "Au", "Au", "Au"], "positions_angstrom": [[-9.486, -9.477, 5.5], [-9.486, -6.317, 5.5], [-9.486, -3.158, 5.5], [-3.16, 0.001, 5.5], [-9.486, 0.001, 5.5], [-3.16, -3.158, 5.5], [-5.11, 4.739, 6.649], [-11.436, -4.738, 6.649], [-5.11, -7.897, 6.649], [-5.11, 1.58, 6.649], [-5.11, -4.738, 6.649], [-5.11, -1.579, 6.649], [-7.527, -7.897, 6.635], [-7.527, -4.738, 6.635], [-7.527, -1.579, 6.635], [-7.527, -11.056, 6.635], [-7.527, 1.58, 6.635], [-1.201, -1.579, 6.635], [-6.318, -9.477, 6.73], [-6.318, -6.318, 6.73], [-6.318, -3.158, 6.73], [-12.644, -6.318, 6.73], [-6.318, 0.001, 6.73], [-6.318, 3.16, 6.73], [-9.482, -7.897, 6.664], [-9.482, -4.738, 6.664], [-9.482, -1.579, 6.664], [-3.156, 1.58, 6.664], [-3.156, -4.738, 6.664], [-3.156, -1.579, 6.664], [-9.482, -9.477, 7.898], [-9.482, -6.318, 7.898], [-9.482, -3.159, 7.898], [-3.156, 0.0, 7.898], [-9.482, 0.0, 7.898], [-3.156, -3.159, 7.898], [-6.364, -9.478, 8.64], [-6.364, -6.318, 8.64], [-6.364, -3.159, 8.64], [-0.038, -0.0, 8.64], [-6.364, -0.0, 8.64], [-6.364, 3.159, 8.64], [-8.279, -7.898, 9.856], [-8.279, -4.739, 9.856], [-8.279, -1.58, 9.856], [-1.953, 1.58, 9.856], [-8.279, 1.58, 9.856], [-1.953, -1.58, 9.856], [-10.699, -7.898, 9.856], [-10.699, -4.739, 9.856], [-4.373, -7.898, 9.856], [-4.373, 1.58, 9.856], [-4.373, -4.739, 9.856], [-4.373, -1.58, 9.856], [-3.163, 3.159, 9.856], [-9.489, -6.318, 9.856], [-9.489, -3.159, 9.856], [-3.163, 0.0, 9.856], [-3.163, -6.318, 9.856], [-3.163, -3.159, 9.856], [-6.326, -7.898, 9.856], [-6.326, -4.739, 9.856], [-6.326, -1.58, 9.856], [-6.326, -11.057, 9.856], [-6.326, 1.58, 9.856], [-6.326, 4.739, 9.856], [-6.322, -9.471, 11.086], [-6.307, -6.317, 11.089], [-6.319, -3.157, 11.09], [-12.648, -6.325, 11.083], [-6.317, -0.003, 11.084], [-6.329, 3.16, 11.088], [-3.17, 3.168, 11.795], [-9.496, -6.324, 11.792], [-9.476, -3.156, 11.792], [-3.187, 0.002, 11.791], [-3.204, -6.321, 11.792], [-3.137, -3.157, 11.79], [-5.113, 4.741, 13.094], [-11.441, -4.733, 13.022], [-5.13, -7.903, 13.069], [-5.105, 1.571, 13.055], [-5.129, -4.718, 13.107], [-5.102, -1.59, 13.085], [-7.561, -7.898, 13.088], [-7.574, -4.73, 13.066], [-7.574, -1.567, 13.083], [-7.559, -11.054, 13.022], [-7.555, 1.558, 13.092], [-1.217, -1.569, 13.071], [-6.336, -9.482, 13.116], [-6.352, -6.312, 13.127], [-6.355, -3.152, 13.156], [-0.008, 0.012, 13.105], [-6.323, -0.008, 13.133], [-6.329, 3.152, 13.129], [-9.5, -7.895, 12.995], [-9.51, -4.735, 12.976], [-9.52, -1.579, 12.982], [-3.166, 1.585, 12.975], [-3.181, -4.739, 12.983], [-3.153, -1.579, 12.977], [-3.151, 3.147, 14.248], [-9.518, -6.292, 14.23], [-9.527, -3.175, 14.252], [-3.172, 0.014, 14.246], [-3.38, -6.312, 14.225], [-2.993, -3.161, 14.21], [-7.712, 3.414, 15.565], [-8.931, -10.44, 15.903], [-5.045, -6.654, 15.546], [-6.37, -1.635, 15.499], [-10.244, -5.614, 15.903], [-3.078, -4.753, 15.954], [-4.545, 0.249, 15.69], [-6.91, -8.606, 15.686], [-8.157, -3.48, 15.719], [-12.174, -7.287, 15.635], [-6.948, 0.845, 15.602], [-1.982, -0.299, 15.795], [-10.869, -2.928, 15.714], [-5.802, -4.071, 15.682], [-9.594, -7.965, 15.906], [-3.959, -2.283, 16.035], [-5.267, 2.828, 15.733], [-7.502, -6.087, 15.732], [-8.784, -0.971, 16.023], [-6.391, -11.114, 15.66], [-3.417, -0.746, 17.942], [-11.019, -8.402, 17.921], [-7.228, -4.613, 17.892], [-8.467, 0.489, 18.016], [-5.936, -9.674, 17.858], [-5.38, -2.726, 17.991], [-6.601, 2.339, 17.877], [-9.061, -6.488, 17.919], [-4.106, -7.796, 17.903], [-7.84, -11.536, 17.912], [-2.761, -3.334, 17.981], [-4.078, 1.737, 17.877], [-6.555, -7.138, 17.879], [-7.852, -2.111, 17.983], [-11.674, -5.874, 17.908], [-5.958, -0.192, 17.843], [-0.902, -1.452, 17.858], [-9.74, -3.986, 17.855], [-4.709, -5.249, 17.871], [-8.441, -8.997, 17.943], [-4.25, -3.765, 20.05], [-5.516, 1.29, 20.05], [-8.046, -7.556, 20.05], [-9.311, -2.501, 20.05], [-6.781, -12.61, 20.05], [-2.353, -1.869, 20.05], [-9.944, -9.451, 20.05], [-6.148, -5.66, 20.05], [-7.413, -0.606, 20.05], [-11.209, -4.397, 20.05], [-4.883, -1.237, 20.05], [-6.148, 3.817, 20.05], [-8.679, -5.028, 20.05], [-3.618, -6.292, 20.05], [-7.413, -10.083, 20.05], [-8.046, 1.922, 20.05], [-2.985, 0.658, 20.05], [-5.516, -8.188, 20.05], [-6.781, -3.133, 20.05], [-10.576, -6.924, 20.05], [-7.624, 3.396, 22.195], [-8.89, -10.504, 22.195], [-5.094, -6.713, 22.195], [-6.359, -1.659, 22.195], [-10.155, -5.45, 22.195], [-3.196, -4.818, 22.195], [-4.461, 0.237, 22.195], [-6.992, -8.609, 22.195], [-8.257, -3.554, 22.195], [-12.052, -7.345, 22.195], [-6.992, 0.869, 22.195], [-1.931, -0.395, 22.195], [-10.787, -2.922, 22.195], [-5.726, -4.186, 22.195], [-9.522, -7.977, 22.195], [-3.829, -2.29, 22.195], [-5.094, 2.764, 22.195], [-7.624, -6.081, 22.195], [-8.89, -1.027, 22.195], [-6.359, -11.136, 22.195]]}, "run_times": ["search of a film's placings with PET-MAD (188 atoms): 136 s on 16 vCPUs (AMD EPYC).", "r²SCAN+rVV10 relaxation of a slab, 5 runs (80 to 188 atoms): 53 to 723 s each on 16 vCPUs (AMD EPYC, Intel Xeon)."]}